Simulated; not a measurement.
{"formula": "Zr2TaC3", "space_group": "I4/mmm", "property": "optical response and colour of a metal", "method": {"name": "r²SCAN", "program": "dft", "known_error": "In our tests on 21 metals, its reflectance near 633 nm missed the measured one by 4 percentage points in the median, but by 19 to 28 in copper, TiN and AuAl₂, and in an earlier test by 38 in VN."}, "notes": ["The spectrum is that of independent particles, without local fields or spin–orbit coupling. The free electrons' damping isn't calculated, but taken as 0.1 eV. The transitions between bands are smeared by 0.1 eV, and their lifetimes, which would smooth peaks and dips, are left out.", "A reflectance is a flat surface's at normal incidence, and the colour is that of its mirror reflection in daylight. They and ε are means over polarisations. The film is free-standing and has that mean ε, and the sunlight is AM1.5G. The sphere is far smaller than the wavelength, and a value for a range is a mean over photon energy. The dip is the lowest clear local minimum from 390 to 750 nm, and its place is only rough.", "The lowest plasmon is taken as the first energy at which ε₁ rises through zero with an ε₂ under 2, or under 5 if that zero is sharp. The strongest peak of energy loss can lie far higher. Over 8 eV ε₁ often grazes zero, so the plasmon can be many eV wide, and another zero could have counted. Its energy hasn't been tested against measurement."], "structure": {"cell": {"a": 3.271, "c": 13.836}, "sites": [["Zr", "4e", 0, 0, 0.3345], ["Ta", "2a", 0, 0, 0], ["C", "2b", 0, 0, 0.5], ["C", "4e", 0, 0, 0.1614]], "relaxed_in": "r²SCAN", "starting_structure": "a calculated one from the Alexandria database"}, "values": {"unscreened_plasma_energy_of_free_electrons_eV": 5.46, "least_unscreened_plasma_energy_over_polarisations_eV": 5.39, "polarisation_of_plasmon_and_onset": "none, as they are those of the mean ε", "lowest_plasmon_eV": 16.95, "interband_onset_eV": null, "reflectance_percent": {"450 nm": 39, "550 nm": 38, "633 nm": 32, "650 nm": 32}, "permittivity_at_633_nm": {"ε1": 7.2, "ε2": 7.9}, "dip_in_reflectance": {"wavelength_nm": 720, "reflectance_percent": 30}, "interband_ε2": {"0.5 eV": 12, "0.75 eV": 15, "1 eV": 6.7, "1.25 eV": 6.5, "1.5 eV": 6.3, "2 eV": 7.7, "3 eV": 12, "5 eV": 11}, "colour_CIELAB": {"L*": 67, "a*": -4, "b*": -3, "C*": 5}, "sunlight_absorbed_by_an_opaque_piece_percent": 52, "daylight_through_a_10_nm_film_percent": 39, "width_of_hyperbolic_range_eV": 0.0, "absorption_of_a_small_sphere_in_water_um2_per_um3": {"400 to 700 nm": 12, "700 to 1350 nm": 12}, "mean_interband_ε2_from_800_to_2500_nm": 9.2}, "ground_state": {"method": "r²SCAN", "program": "dft", "energy_above_hull_meV_per_atom": 30, "magnetic_order": "none"}, "notes_on_the_results": {"notes": ["The free electrons' plasma energy is 5.46 eV (5.4 across c and 5.6 along c). The mean ε₁ first rises through zero at 1.48 eV, but with an ε₂ of 7.2 that is too damped to count as a plasmon. The lowest zero that is sharp, or has little loss, is the plasmon at 16.95 eV.", "Up to 8 eV, the mean ε₂ of the transitions between bands has a local peak of 15 at 4.4 eV. It is already over 1 at 0.3 eV, the lowest energy that is looked at, so no onset is given. A clear window, in which it stays under 1 just above the plasmon, is looked for only where the plasmon lies under 5 eV.", "Between 0.5 and 5 eV, a small sphere of it in water absorbs with its most prominent peak at 1.38 eV, where its cross-section for each volume is 20 μm² per μm³ and ε is −2.3 + 6.4i. By 5 eV that cross-section has risen further, to 42. The sphere's plasmon needs ε₁ near −3.5 and a small ε₂.", "From 5.49 eV to 6.40 eV, ε₁ is negative for one polarisation and positive for another, and that is the widest of several such stretches. But to count as hyperbolic it has to be larger in size than ε₂ in both, and no such range is 0.05 eV wide. Within that stretch it comes nearest at 5.87 eV, where ε is 1.1 + 9.4i across c and −1.1 + 9.1i along c.", "The remaining notes are on the crystal's structure and ground state.", "The crystal lies 30 meV per atom above another structure of this formula, one from our own calculations in space group C2/m."]}, "run_times": {"this_property": ["r²SCAN single point with independent-particle optics (6 atoms, 800 k-points, 40 empty bands): 7.7 min on 4 vCPUs (AMD EPYC)."]}}